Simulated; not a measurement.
{"formula": "NiMn5O12", "space_group": "C2/m", "property": "dielectric response", "method": {"name": "r²SCAN+U+rVV10 (U = 2.4 eV on Ni and 1.7 eV on Mn) finite displacements for the vibrations and the Born charges, by forces and Berry phases, and HSE06 perturbation theory for the electronic permittivity, at 0 K, in its magnetic order", "program": "dft", "known_error": "In our tests of this method on magnetic insulators in which HSE06 gave a value, most of them with a U, the electronic permittivity was typically 5% from the measured one (12 crystals, whose mean errors reached 10%), and the static one typically 7% (15, many measured at room temperature, whose mean errors reached 21%), but no tested crystal was made of layers or chains."}, "notes": ["Perturbation theory here doesn't take r²SCAN with spin, so the electronic permittivity is HSE06's, on the same structure.", "The indices and the reflectance, at normal incidence, hold well below the gap and above the vibrations, and the polarisability is by Clausius and Mossotti's relation. A single permittivity is a mean over directions, and the single index and the reflectance follow from the mean electronic permittivity. The principal indices are listed lowest first, and the birefringence is their spread.", "Tensors have x along a and y in the plane of a and b, and a Born tensor is that of the atom at its site's listed position, with a row for each direction of the field. An element's sites are numbered in the structure's order.", "The listed frequencies are harmonic, at Γ and transverse, with each degenerate set given once. Stability away from Γ wasn't calculated.", "The remaining notes are on the crystal's structure and ground state.", "In our tests on oxides, the gap in r²SCAN with a U missed measured ones by 0.5 eV on average, and was about as often too wide as too narrow.", "r²SCAN+U+rVV10 can choose the wrong magnetic order, or give one to a crystal that really has none."], "values": {"static_permittivity": 13.8, "electronic_permittivity": 6.84, "ionic_permittivity": 6.95, "refractive_index": 2.62, "principal_refractive_indices": [1.751, 2.954, 2.954], "birefringence": 1.203, "reflectance_below_the_gap": 0.2, "electronic_polarisability_Å3_per_formula_unit": 29.3, "static_permittivity_tensor": [[19.0, 0, 0], [0, 19.0, 0], [0, 0, 3.37]], "electronic_permittivity_tensor": [[8.73, 0, 0], [0, 8.73, 0], [0, 0, 3.07]], "born_charges_e": [{"site": "Ni", "mean": 2.76, "tensor": [[3.86, 0, 0], [0, 3.86, 0], [0, 0, 0.54]]}, {"site": "Mn1", "mean": 4.21, "tensor": [[5.69, 0, -0.01], [0, 5.67, 0], [-0.04, 0, 1.28]]}, {"site": "Mn2", "mean": 4.42, "tensor": [[6.03, 0, 0], [0, 6.03, 0], [0, 0, 1.21]]}, {"site": "Mn3", "mean": 4.21, "tensor": [[5.67, 0, 0], [0, 5.68, 0], [0.02, 0, 1.28]]}, {"site": "O1", "mean": -2.09, "tensor": [[-2.82, 0, 0], [0, -2.81, 0], [0, 0, -0.62]]}, {"site": "O2", "mean": -1.94, "tensor": [[-2.65, 0, -0.13], [0, -2.68, 0], [0.01, 0, -0.48]]}, {"site": "O3", "mean": -1.94, "tensor": [[-2.67, 0.01, 0.06], [0.01, -2.66, 0.11], [0, 0, -0.48]]}, {"site": "O4", "mean": -2.11, "tensor": [[-2.83, -0.02, 0], [0.01, -2.83, 0], [0, 0, -0.68]]}], "infrared_active_frequencies_cm-1": [40, 40, 78, 217, 245, 389, 389, 412, 412, 457, 479, 479, 485, 485, 492, 492, 499, 518, 518, 583, 583, 593, 595, 609, 624, 626, 656], "permittivity_that_each_adds": [0.02, 0.02, 0.0, 0.0, 0.01, 0.31, 0.31, 0.0, 0.0, 0.0, 2.04, 2.04, 0.03, 0.03, 0.02, 0.02, 0.0, 1.0, 1.0, 0.0, 0.0, 0.0, 0.0, 0.0, 0.0, 0.08, 0.01], "other_optical_frequencies_cm-1": [203, 217, 403, 403, 412, 412, 441, 458, 477, 477, 489, 489, 530, 530, 539, 539, 569, 588, 588, 594, 594, 598, 603, 624], "highest_polar_longitudinal_frequency_cm-1": 717}, "structure": {"cell": {"a": 4.934, "b": 8.546, "c": 8.959, "beta": 100.58}, "sites": [["Ni", "2a", 0, 0, 0], ["Mn", "2d", 0, 0.5, 0.5], ["Mn", "4g", 0, 0.3333, 0], ["Mn", "4h", 0, 0.1666, 0.5], ["O", "4i", 0.1307, 0, 0.3921], ["O", "4i", 0.2929, 0, 0.8932], ["O", "8j", 0.1999, 0.1643, 0.1068], ["O", "8j", 0.1306, 0.3333, 0.3918]], "relaxed_in": "r²SCAN+U+rVV10 (U = 2.4 eV on Ni and 1.7 eV on Mn)", "starting_structure": "a calculated one from the Alexandria database"}, "ground_state": {"method": "r²SCAN+U+rVV10", "program": "dft", "energy_above_hull_meV_per_atom": 110, "magnetic_order": "ferromagnetic"}, "notes_on_the_results": {"notes": ["Light that passes straight through the layers has indices of 2.954 and 2.954, which differ by 0.000.", "For a field straight across the layers the static permittivity is 3.37. Of the 6.95 that the ions add to the mean permittivity, 2.04 comes from the vibration at 479 cm⁻¹ (kinetic energy 64% O and 36% Mn), 2.04 from that at 479 cm⁻¹ (64% O and 36% Mn) and 1.00 from that at 518 cm⁻¹ (65% O, 23% Ni and 12% Mn). The lowest vibration that adds 0.1 or more is at 389 cm⁻¹ (41% Mn, 40% Ni and 20% O), and adds 0.31. The polar vibrations' mean frequency, weighted by what each adds and taken over inverse squares, is 479 cm⁻¹. That leaves out those under 389 cm⁻¹, which together add only 0.06.", "The lowest optical vibration's kinetic energy is 53% Mn, 36% O and 11% Ni, and the highest one's 65% O and 29% Mn.", "The structure's symmetry forbids piezoelectricity.", "For comparison, the crystal was relaxed again and calculated wholly in PBEsol, with a U of 3.9 eV on Mn and 6.2 eV on Ni, without dispersion forces. Its volume there is 13.3% larger. Its gap on the k-mesh is then 1.29 eV. That gives a mean electronic permittivity of 7.32 and a static one of 12.9, with the lowest vibration at 14 cm⁻¹. That relaxation, and any run in PBEsol with phonons or Berry phases, count in this record's times, but not in its values."]}, "run_times": {"this_property": ["r²SCAN+U+rVV10 finite-difference Γ-point phonons with their ground state (18 atoms, 108 k-points, spin-polarised): 17 min on 16 vCPUs (Intel Xeon).", "r²SCAN+U+rVV10 single point with Berry-phase polarisation, 31 runs (18 atoms, 144 k-points, spin-polarised): 26 to 77 s each on 16 vCPUs, summing to 24 min.", "HSE06 single point (18 atoms, 24 k-points, spin-polarised): 35 s on 16 vCPUs (Intel Xeon).", "HSE06 DFPT permittivity and Born charges with their ground state (18 atoms, 24 k-points, further k-points of its own for the field's response, spin-polarised): 13 min on 16 vCPUs (Intel Xeon).", "PBEsol+U single point (18 atoms, 60 k-points, spin-polarised): 24 s on 4 vCPUs (Intel Xeon).", "PBEsol+U relaxation, 3 runs (18 atoms, spin-polarised): from 9 s (50 k-points, 2 steps) to 30 s (60 k-points, 10 steps) on 16 vCPUs, summing to 55 s.", "PBEsol+U single point with band energies, 4 runs (18 atoms, 245 k-points, spin-polarised): from 14 s (bands at 68 k-points) to 32 s (bands at 75 k-points) on 16 vCPUs, summing to 1.7 min.", "PBEsol+U DFPT Γ-point phonons, permittivity and Born charges with their ground state (18 atoms, 120 k-points, further k-points of its own for the field's response, spin-polarised): 6.3 min on 16 vCPUs (Intel Xeon).", "Together these used 17 vCPU-hours."]}}